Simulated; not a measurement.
{"formula": "Fr2NaYCl6", "space_group": "Fm-3m", "property": "spin–orbit splittings at the band edges", "method": {"name": "r²SCAN with spin–orbit coupling", "program": "dft", "known_error": "In our tests on 11 semiconductors with no atom heavier than tellurium, r²SCAN's split-off energies were typically 5% under the measured ones (in Carrier and Wei, arXiv:cond-mat/0403409), while its gaps are usually too narrow, and its spin splittings have had only one test against measurement (Sakano et al., arXiv:1205.3005)."}, "notes": ["The bands, and so the gap, were made self-consistent with spin–orbit coupling, with no atom moved.", "The crystal has an inversion, which with time reversal keeps every level twofold, so no band's spins are split.", "The remaining notes are on the crystal's structure and ground state.", "Nearly all the compounds of Fr from which the hull is built are copies of like elements' compounds, so a missing competing phase is likelier than usual.", "The gap of a halide in r²SCAN+rVV10 is typically 25 to 35% too narrow, by our tests."], "structure": {"cell": {"a": 10.702}, "sites": [["Fr", "8c", 0.25, 0.25, 0.25], ["Na", "4a", 0, 0, 0], ["Y", "4b", 0.5, 0.5, 0.5], ["Cl", "24e", 0.2548, 0, 0]], "relaxed_in": "r²SCAN+rVV10", "starting_structure": "a guess, made by putting other elements into another crystal's structure, with its cell estimated from like compounds, by learned potentials and a fit to DFT's volumes"}, "values": {"r²SCAN_gap_without_the_coupling_eV": 5.63, "r²SCAN_gap_with_the_coupling_eV": 5.6, "valence_top_at": "Γ", "conduction_bottom_at": "Γ", "valence_spin_splitting_meV": 0, "valence_spin_splitting_coefficient_α_eV_Å": 0, "conduction_split_off_energy_eV": 0.05, "conduction_spin_splitting_meV": 0, "conduction_spin_splitting_coefficient_α_eV_Å": 0}, "ground_state": {"method": "r²SCAN+rVV10", "program": "dft", "energy_above_hull_meV_per_atom": 0, "magnetic_order": "none"}, "notes_on_the_results": {"notes": ["Without the coupling, the valence edge at Γ is a threefold level. With it, the second pair of levels there lies under 1 meV lower than the first, and the third 63 meV lower. The closest fit to one threefold level has a split-off energy of 63 meV. That doesn't count as a value, since without the coupling another level lies only 164 meV beyond it, and may be among those pairs.", "Without the coupling, the conduction edge at Γ is a threefold level. With it, the edge there is fourfold, counting spins, and a twofold level lies 50 meV higher, which is the split-off energy."]}, "run_times": {"this_property": ["r²SCAN single point, 2 runs (10 atoms): 6 s (3×3×3 k-mesh) and 8 s (5×5×5 k-mesh) on 4 vCPUs (Intel Xeon).", "r²SCAN single point with band energies, 2 runs (10 atoms, 3×3×3 k-mesh): 7 s (bands at 2 k-points) and 16 s (bands at 20 k-points) on 4 vCPUs (Intel Xeon).", "r²SCAN+SOC single point with band energies (10 atoms, 3×3×3 k-mesh, with a search for the band edges over many further k-points): 34 s on 16 vCPUs (AMD EPYC).", "Together these used 12 vCPU-minutes."]}}